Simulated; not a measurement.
{"formula": "Y8PtTe4S3", "space_group": "R-3m", "property": "band gap", "method": {"name": "HSE06, without phonons or spin–orbit coupling, but for the values that name the coupling", "program": "dft", "known_error": "In our tests HSE06 closed several narrow gaps, of up to 0.3 eV, and an optical one of 0.75 eV. A zero can also be false where the real crystal has a lower symmetry."}, "notes": ["The calculation keeps the crystal's symmetry, so it could miss a gap that needs orbitals or charges to order, or atoms to pair."], "values": {"band_gap_eV": 0.0, "band_gap_with_spin_orbit_eV": 0.0}, "structure": {"cell": {"a": 8.234, "c": 20.821}, "sites": [["Y", "6c", 0, 0, 0.2642], ["Y", "18h", 0.1649, 0.8351, 0.0705], ["Pt", "3a", 0, 0, 0], ["Te", "3b", 0, 0, 0.5], ["Te", "9d", 0.5, 0, 0.5], ["S", "9e", 0.5, 0, 0]], "relaxed_in": "r²SCAN+rVV10", "starting_structure": "a calculated one from the Alexandria database"}, "ground_state": {"method": "r²SCAN+rVV10", "program": "dft", "energy_above_hull_meV_per_atom": 34, "band_gap_eV": 0.0, "band_gap_with_spin_orbit_eV": 0.0, "magnetic_order": "none"}, "notes_on_the_results": {"notes": ["When HSE06 is made self-consistent with spin–orbit coupling, there is still no gap."]}, "run_times": {"this_property": ["HSE06 single point with band energies (16 atoms, 50 k-points, bands at 5 k-points): 56 s on 16 vCPUs (AMD EPYC).", "HSE06 single point (16 atoms, 50 k-points): 27 s on 16 vCPUs (AMD EPYC).", "r²SCAN+SOC single point with band energies (16 atoms, 4×4×4 k-mesh, with a search for the band edges over many further k-points): 20 s on 16 vCPUs (AMD EPYC).", "HSE06+SOC single point with band energies (16 atoms, 50 k-points, bands at 3 k-points): 8.3 min on 16 vCPUs (AMD EPYC).", "r²SCAN single point (16 atoms, 3×3×3 k-mesh): 9 s on 4 vCPUs (AMD EPYC).", "r²SCAN single point (16 atoms, 6×6×6 k-mesh): 24 s on 16 vCPUs (Intel Xeon).", "r²SCAN single point with band energies (16 atoms, 5×5×5 k-mesh, bands at 65 k-points): 15 s on 16 vCPUs (AMD EPYC).", "Together these used 2.9 vCPU-hours."]}}